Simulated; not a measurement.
{"material": "amorphous Si₈₉Al₁₁ oxide", "nominal_atomic_percent": {"Al": 3.74, "O": 66.04, "Si": 30.22}, "how_its_cells_were_made": "The learned potential PET-MAD-S 1.6 cooled 6 melts of about 101 atoms (starting temperature 3900 to 4500 K) at 85 to 99 K/ps, with its pressure corrected to DFT's, to 45% of their starting temperature, and then to 300 K in a few ps. VASP, in r²SCAN+rVV10 without spin, then relaxed each glass's atoms and volume at 0 K. Springs kept the hot anions from pairing. So fast a quench leaves more disorder than a real glass has, and the composition may really crystallise or unmix.", "cell": "Number 2 of 6. One cell's values scatter about the glass's.", "atoms_in_the_cell": {"Al": 4, "O": 66, "Si": 30}, "structure": {"method": "A learned potential's quench, last relaxed in r²SCAN+rVV10 by our DFT code.", "cubic_cell_side_angstrom": 11.206, "positions_angstrom": {"Al": [[10.34, 8.29, 7.68], [4.33, 9.44, 10.13], [8.49, 0.27, 2.74], [9.53, 5.98, 8.58]], "O": [[5.89, 9.65, 10.83], [3.98, 1.01, 0.48], [5.65, 1.78, 4.59], [1.27, 6.62, 3.16], [4.25, 3.78, 3.01], [6.36, 10.79, 6.68], [10.08, 4.85, 7.42], [6.56, 7.48, 9.4], [2.38, 10.64, 1.85], [6.39, 7.43, 6.7], [4.33, 6.73, 8.08], [3.19, 3.47, 0.72], [9.64, 7.82, 3.37], [3.1, 6.23, 1.36], [1.98, 9.68, 7.2], [0.41, 9.23, 2.47], [8.73, 0.48, 6.02], [6.82, 4.8, 0.4], [8.19, 9.05, 5.73], [4.19, 9.6, 5.76], [9.34, 2.43, 8.19], [3.78, 6.12, 3.94], [9.43, 1.35, 3.7], [3.03, 8.43, 2.82], [5.8, 2.74, 7.07], [1.34, 7.52, 11.02], [4.88, 2.53, 9.79], [8.97, 0.39, 9.95], [8.74, 5.37, 9.93], [7.02, 7.46, 0.77], [4.7, 0.07, 2.88], [1.53, 4.08, 2.93], [7.13, 10.82, 4.13], [1.88, 9.98, 4.52], [9.75, 9.83, 8.11], [8.85, 7.24, 7.46], [7.86, 2.89, 5.35], [8.38, 9.07, 10.29], [3.91, 7.9, 10.69], [10.35, 5.22, 3.78], [5.74, 4.44, 4.97], [1.89, 5.97, 7.7], [0.69, 3.09, 7.99], [2.34, 2.25, 9.89], [8.28, 2.85, 10.54], [0.09, 7.53, 6.5], [1.15, 0.58, 8.39], [8.22, 6.45, 4.96], [9.16, 10.06, 2.04], [3.95, 4.21, 8.05], [10.38, 2.64, 5.84], [2.68, 1.8, 2.67], [2.49, 7.61, 5.67], [10.93, 2.05, 10.2], [1.2, 5.28, 5.35], [2.9, 5.59, 10.04], [6.54, 4.29, 9.01], [8.38, 5.77, 2.31], [10.6, 7.32, 9.26], [10.91, 9.65, 10.39], [3.84, 0.24, 7.59], [7.06, 1.14, 2.24], [10.16, 7.8, 0.82], [5.01, 9.2, 8.26], [5.89, 5.85, 2.62], [2.92, 10.31, 9.7]], "Si": [[4.87, 10.34, 7.02], [6.95, 8.45, 10.69], [2.59, 9.21, 5.76], [6.05, 0.75, 3.42], [2.84, 6.84, 2.84], [5.29, 3.41, 8.47], [7.63, 10.57, 5.7], [3.24, 5.6, 8.47], [7.91, 7.5, 6.15], [7.02, 5.99, 1.48], [2.86, 3.36, 2.31], [0.76, 5.22, 3.8], [6.25, 2.99, 5.52], [9.12, 1.86, 5.19], [4.97, 5.05, 3.66], [2.81, 6.83, 11.08], [9.35, 1.94, 9.74], [3.47, 0.59, 1.96], [10.11, 8.76, 2.15], [1.88, 9.57, 2.94], [0.97, 2.0, 9.15], [10.42, 3.3, 7.32], [9.16, 6.3, 3.62], [11.07, 8.05, 10.7], [1.38, 6.59, 6.3], [5.62, 7.63, 8.11], [7.6, 4.31, 10.27], [2.44, 10.83, 8.27], [9.48, 10.1, 9.68], [3.63, 2.35, 10.82]]}}, "density": {"method": "The volume that VASP's r²SCAN+rVV10 gave after the learned potential's quench.", "known_error": "It was 4% from the measured density (root mean square) in 45 oxide glasses and dense films.", "g_per_cm3": 2.37}, "thermal_conductivity": {"method": "Calculated by the harmonic theory of Allen and Feldman, in r²SCAN+rVV10 without spin, by our plane-wave PAW DFT code. That relaxed the cell's atoms again at its volume, to 0.003 eV/Å, and found its force constants by perturbation theory, at 500 eV and Γ. They were interpolated to 4×4×4 wavevectors, with the long-ranged forces of the Born charges. A mode's diffusivity sums its couplings to the others by the heat flux, and we gave that sum's delta function a Gaussian's standard deviation of 1.5 meV, which is four spacings of the lower half of the modes. The modes have Bose–Einstein statistics, and the structure is frozen at every temperature. Anharmonicity, the long free paths of sound waves, any electrons' heat and a film's interfaces are left out.", "known_error": "It usually reads low, and it failed its check on films. For about 55 bulk oxide glasses at room temperature, it gave a median 0.8 of the measured value, and 0.65 to 1.1 for eight in ten. About a quarter of those were measured as diffusivities, which we multiplied by our own heat capacities. For 19 oxide and nitride films the median was 0.8 too, but that range was 0.5 to 1.6, and it predicted the changes between one laboratory's films no better than assuming none. In–Zn and In–Ga–Zn oxides read 0.45 to 0.75, and no oxide of Hf or Zr could be checked. Other temperatures are nearly unchecked, and the cold values can be much lower still, as Si₃N₄'s was at 100 K.", "at_300_k_w_per_m_k": 0.924, "along_x_y_and_z_at_300_k_w_per_m_k": [0.977, 0.866, 0.93], "by_temperature_w_per_m_k": {"100 K": 0.443, "150 K": 0.626, "200 K": 0.756, "250 K": 0.852, "300 K": 0.924, "400 K": 1.02, "500 K": 1.09, "600 K": 1.13}}, "dielectric_response": {"method": "Perturbation theory in r²SCAN+rVV10 by our DFT code, on a shifted 2×2×2 mesh, with the ions' part from the harmonic modes at Γ. One soft mode can dominate that part in a cell.", "known_error": "These weren't themselves checked against measurements. In 356 oxide cells both constants were a median 2% above those of a method in VASP, whose static constant erred by about 25% against measured oxides. That one was 1.6 to 1.8 times too high for five of nine films with much La or Zr, and only 0.4 to 0.6 of the four highest measured constants, those of Nb₂O₅, SrTa₂O₆, LaLuO₃ and a bismuth borate.", "electronic_dielectric_constant": 2.24, "static_dielectric_constant": 4.13, "mean_born_charges_e": {"Al": 2.58, "O": -1.61, "Si": 3.21}}, "run_times": ["r²SCAN+rVV10 relaxation, perturbation theory with a field and Allen–Feldman sums in our DFT code (100 atoms): 391 s on 16 vCPUs (AMD EPYC)."]}